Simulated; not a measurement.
{"formula": "VCoAl2", "space_group": "P4/mmm", "property": "optical response and colour of a metal", "method": {"name": "r²SCAN", "program": "our DFT code", "known_error": "In our tests on 21 metals, its reflectance near 633 nm missed the measured one by 4 percentage points in the median, but by 19 to 28 in copper, TiN and AuAl₂, and in an earlier test by 38 in VN."}, "notes": ["The spectrum is that of independent particles, without local fields or spin–orbit coupling. The free electrons' damping isn't calculated, but taken as 0.1 eV. The transitions between bands are smeared by 0.1 eV, and their lifetimes, which would smooth peaks and dips, are left out.", "A reflectance is a flat surface's at normal incidence, and the colour is that of its mirror reflection in daylight. They and ε are means over polarisations. The film is free-standing and has that mean ε, and the sunlight is AM1.5G. The sphere is far smaller than the wavelength, and a value for a range is a mean over photon energy. The dip is the lowest clear local minimum from 390 to 750 nm, and its place is only rough.", "These are the figures of the magnetic order that is given, and can change much with that order. The plasma energy and colour can be far off if the moments are false. Its magnetic order, with its orbitals, has less symmetry than the structure, and so adds to any difference between polarisations. Domains, or warmth, would average that part out.", "The lowest plasmon is taken as the first energy at which ε₁ rises through zero with an ε₂ under 2, or under 5 if that zero is sharp. The strongest peak of energy loss can lie far higher. Over 8 eV ε₁ often grazes zero, so the plasmon can be many eV wide, and another zero could have counted. Its energy hasn't been tested against measurement.", "The remaining notes are on the crystal's structure and ground state.", "r²SCAN puts the magnetic metals Cr, Fe and Co too low in energy beside many of their compounds, so one that has been made can seem unstable, most of all where that element is among its competing phases."], "caution": "The crystal's structure or ground state is in some doubt; see the notes after the results.", "structure": {"cell": {"a": 2.771, "c": 6.628}, "sites": [["V", "1a", 0, 0, 0], ["Co", "1b", 0, 0, 0.5], ["Al", "2h", 0.5, 0.5, 0.2833]], "relaxed_in": "r²SCAN", "starting_structure": "a calculated one from the Alexandria database"}, "values": {"unscreened_plasma_energy_of_free_electrons_eV": 3.66, "polarisation_of_plasmon_and_onset": "across c", "lowest_plasmon_eV": 18.95, "interband_onset_eV": null, "reflectance_percent": {"450 nm": 44, "550 nm": 47, "633 nm": 55, "650 nm": 55}, "permittivity_at_633_nm": {"ε1": -2.5, "ε2": 18}, "dip_in_reflectance": {"wavelength_nm": 420, "reflectance_percent": 41}, "interband_ε2": {"0.5 eV": 60, "0.75 eV": 43, "1 eV": 35, "1.25 eV": 28, "1.5 eV": 23, "2 eV": 17, "3 eV": 11, "5 eV": 7.7}, "plasmonic_quality_−ε1/ε2_at_633_nm": 0.14, "colour_CIELAB": {"L*": 76, "a*": 3, "b*": 5, "C*": 6}, "sunlight_absorbed_by_an_opaque_piece_percent": 44, "daylight_through_a_10_nm_film_percent": 30, "width_of_hyperbolic_range_eV": null, "absorption_of_a_small_sphere_in_water_um2_per_um3": {"400 to 700 nm": 17, "700 to 1350 nm": 5.5}, "mean_interband_ε2_from_800_to_2500_nm": 36}, "ground_state": {"method": "r²SCAN", "program": "our DFT code", "energy_above_hull_meV_per_atom": 53, "magnetic_order": "antiferromagnetic"}, "repeats": [{"of": "a metal's optical spectrum", "report": ["Where the record gives no value, any figure that this repeat has for it isn't a value either.", "Optical spectrum by independent particles, in VASP with r²SCAN, on the structure that r²SCAN relaxed in our DFT code, without local fields or spin–orbit coupling. It takes from our DFT code what the highest bands add to ε₁. The free electrons' damping isn't calculated, but taken as 0.1 eV. VASP smears the transitions by 0.25 eV, against 0.1 in our DFT code, so more of the lowest ones' absorption can show at 0.5 eV.", "The free electrons' plasma energy is 3.66 eV (3.7 across c and 3.5 along c). The mean ε₁ first rises through zero at 2.27 eV, but with an ε₂ of 14 that is too damped to count as a plasmon. The lowest zero that is sharp, or has little loss, is the plasmon at 18.91 eV.", "The transitions between bands give a mean ε₂ of 61 at 0.5 eV, 34 at 1 eV, 17 at 2 eV, 12 at 3 eV and 7.8 at 5 eV. Up to 8 eV, it has a peak of 11 at 5.9 eV. It is already over 1 at 0.3 eV, the lowest energy that is looked at, so no onset is given. A clear window, in which it stays under 1 just above the plasmon, is looked for only where the plasmon lies under 5 eV.", "At 633 nm (1.96 eV) the mean ε is −2.0 + 18i, so that −ε₁/ε₂ is 0.11, and a flat surface reflects 54%, as a mean over polarisations. By axis it reflects 53% across c and 56% along c, a contrast of 4 points by the unrounded values.", "It reflects 44% at 450 nm, 49% at 550 nm and 55% at 650 nm, with a dip to 43% at 425 nm. In daylight that is a lightness L* of 76, with a* = 2 (red is positive and green negative) and b* = 5 (yellow is positive and blue negative), for a chroma of 6.", "An opaque piece absorbs 44% of sunlight (AM1.5G), and a free film 10 nm thick, with its ε averaged over directions, would pass 29% of daylight.", "A sphere of it in water, far smaller than the wavelength, has a cross-section for absorption, in μm² for each μm³, of 17 from 400 to 700 nm and 5.5 from 700 to 1350 nm, as means over photon energy. Between 0.5 and 5 eV its most prominent peak is at 4.15 eV, where it is 51 and ε is −0.48 + 5.9i for the polarisation that absorbs most. The sphere's plasmon needs ε₁ near −3.5 and a small ε₂.", "From 800 to 2500 nm the transitions between bands give a mean ε₂ of 36. Within that range their ε₂ is 61 at 0.5 eV, 44 at 0.75 eV, 34 at 1 eV, 29 at 1.25 eV and 24 at 1.5 eV.", "From 5.92 eV to 6.88 eV, ε₁ is negative for one polarisation and positive for another, and that is the widest of several such stretches. But to count as hyperbolic it has to be larger in size than ε₂ in both, and no such range is 0.05 eV wide. Within that stretch it comes nearest at 6.11 eV, where ε is 1.2 + 10i across c and −1.6 + 11i along c.", "These values are from the mean of the spectra on several k-meshes, whose plasma energies are 3.5, 3.7 and 3.8 eV.", "The order of its spins splits polarisations that the printed crystal makes alike, so we don't rely on its contrast or hyperbolic range."]}], "notes_on_the_results": {"notes": ["The free electrons' plasma energy is 3.66 eV (3.8 across c and 3.5 along c). The plasmon is given for light polarised across c, where the crystal conducts best. That polarisation's ε₁ first rises through zero at 2.25 eV, but with an ε₂ of 14 that is too damped to count as a plasmon. The lowest zero that is sharp, or has little loss, is the plasmon at 18.95 eV. By axis, the lowest plasmons are: none under 8 eV (a zero at 2.25 eV is too damped) across c and 4.21 eV (a zero at 2.24 eV is too damped) along c.", "Up to 8 eV, the mean ε₂ of the transitions between bands has a local peak of 11 at 5.8 eV. For light polarised across c, the ε₂ of the transitions between bands is already over 1 at 0.3 eV, the lowest energy that is looked at, so no onset is given. A clear window, in which it stays under 1 just above the plasmon, is looked for only where the plasmon lies under 5 eV.", "At 633 nm, depending on the polarisation, it reflects 54% across c and 57% along c, a contrast of 3 points.", "Between 0.5 and 5 eV, a small sphere of it in water absorbs with its most prominent peak at 4.12 eV, where its cross-section for each volume is 55 μm² per μm³ and ε is −1.1 + 5.2i for the polarisation that absorbs most. The sphere's plasmon needs ε₁ near −3.5 and a small ε₂.", "From 5.90 eV to 6.89 eV, ε₁ is negative for one polarisation and positive for another, and that is the widest of several such stretches. But to count as hyperbolic it has to be larger in size than ε₂ in both, and no such range is 0.05 eV wide. Within that stretch it comes nearest at 6.12 eV, where ε is 1.3 + 11i across c and −1.6 + 11i along c.", "The order of its spins splits polarisations that the structure makes alike, so its contrast between polarisations and any hyperbolic range may owe something to that order, and aren't given as values.", "The remaining notes are on the crystal's structure and ground state.", "DFT often gives a metal weak moments that the real one lacks, so this one's may not be real.", "In its magnetic order, a distortion strains the crystal by up to 0.3%, which is averaged out in the structure that is given."]}, "run_times": {"this_property": ["Our DFT code, r²SCAN single point with independent-particle optics (8 atoms, 2,250 k-points, 91 bands, k·p interpolation between the k-points, spin-polarised): 1.9 min on 16 vCPUs (AMD EPYC)."]}}